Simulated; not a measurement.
{"formula": "Mg(ClO4)2·2H2O", "space_group": "C2/m", "property": "band gap", "method": {"name": "HSE06, without phonons or spin–orbit coupling, but for the values that name the coupling", "program": "dft"}, "notes": ["HSE06's band edges were sought on its k-mesh, at points where the ground state's bands lie at or near their edges, and where its own levels pointed to a narrower gap. So a place that symmetry doesn't fix is usually taken from those bands, and is only rough.", "Coordinates of k are in the reciprocal axes of the conventional cell."], "structure": {"cell": {"a": 13.952, "b": 5.232, "c": 5.235, "beta": 108.26}, "sites": [["Mg", "2a", 0, 0, 0], ["H", "8j", 0.1539, 0.1484, 0.8249], ["Cl", "4i", 0.3754, 0, 0.6743], ["O", "4i", 0.1207, 0, 0.8675], ["O", "4i", 0.3243, 0, 0.8736], ["O", "4i", 0.3062, 0, 0.4061], ["O", "8j", 0.0598, 0.2756, 0.2922]], "relaxed_in": "r²SCAN+rVV10", "starting_structure": "a measured one from the Crystallography Open Database"}, "values": {"band_gap_eV": 7.83, "gap_type": "indirect", "valence_top_at": "near k = (0.36, 0, 0.42)", "conduction_bottom_at": "Γ", "least_direct_gap_eV": 7.86, "least_direct_gap_at": "Γ", "band_gap_with_spin_orbit_eV": 7.83}, "ground_state": {"method": "r²SCAN+rVV10", "program": "dft", "energy_above_hull_meV_per_atom": 48, "band_gap_eV": 6.45, "magnetic_order": "none"}, "notes_on_the_results": {"notes": ["Spin–orbit coupling doesn't change the gap in r²SCAN on this structure, and so is taken not to change HSE06's.", "The remaining notes are on the crystal's structure and ground state.", "Its volume ends 6% smaller than in the measured structure from which it began. The calculation leaves out thermal and zero-point expansion."], "on_the_method": {"known_error": "In our tests on 19 crystals other than halides to which it gave over 6 eV, HSE06 missed the measured gap, mostly an edge of absorption, by 0.65 eV on average, and was usually too narrow."}}, "run_times": {"this_property": ["HSE06 single point with band energies (17 atoms, 32 k-points, bands at 5 k-points): 15 s on 16 vCPUs (AMD EPYC).", "r²SCAN single point (17 atoms, 60 k-points): 12 s on 4 vCPUs (AMD EPYC).", "r²SCAN single point (17 atoms, 200 k-points): 6 s on 16 vCPUs (AMD EPYC).", "r²SCAN single point with band energies (17 atoms, 60 k-points, bands at 115 k-points): 10 s on 16 vCPUs (AMD EPYC).", "r²SCAN single point with band energies (17 atoms, 60 k-points, bands at 21 k-points): 10 s on 4 vCPUs (AMD EPYC).", "r²SCAN+SOC single point with band energies (17 atoms, 60 k-points, with a search for the band edges over many further k-points): 9 s on 16 vCPUs (AMD EPYC).", "Together these used 12 vCPU-minutes.", "Of these, the runs added for a study of the band edges with spin–orbit coupling (methods run: r²SCAN, r²SCAN+SOC) used 8.1 vCPU-minutes.", "A calculation may also rest on runs that weren't added for it."]}}